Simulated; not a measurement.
{"formula": "NaI", "space_group": "Fm-3m", "property": "relaxed structure and ground state", "method": {"name": "LDA", "program": "dft", "in_general": "The crystal is relaxed with density functional theory in a plane-wave PAW code, using LDA, the local density approximation, with spin. DFT starts from a learned potential's guess (PET-MAD or PET-OMat) where that lies near the starting structure, and from the starting structure too where the guess goes far. A few collinear magnetic orders are tried wherever a moment survives, and the relaxation keeps the starting symmetry unless such an order lowers it. All this is at 0 K, for perfectly ordered crystals, without zero-point energy, spin–orbit coupling, a Hubbard U or long-range dispersion forces.", "caveats": ["Spin–orbit coupling, which is left out, may narrow this gap. In our tests on 207 iodides, pooled over methods from PBE and r²SCAN to hybrids and G₀W₀, it took 0.2 eV off the gap in the median, and up to 0.5.", "Its PAW files were made for PBE, and in tests two programs' LDA formation energies typically differed by 0.01 eV per atom, and by 0.02 in oxides."]}, "values": {"volume_Å3_per_atom": 30.67, "density_g_per_cm3": 4.06, "formation_energy_eV_per_atom": -1.272, "band_gap_eV": 3.62, "least_direct_gap_eV": 3.62, "magnetic_order": "none"}, "structure": {"cell": {"a": 6.26}, "sites": [["Na", "4a", 0, 0, 0], ["I", "4b", 0.5, 0.5, 0.5]], "relaxed_in": "LDA", "starting_structure": "a measured one from the Crystallography Open Database", "before_relaxation": {"space_group": "Fm-3m", "cell": {"a": 6.473}, "sites": [["Na", "4a", 0, 0, 0], ["I", "4b", 0.5, 0.5, 0.5]]}}, "measured": ["Measured at an unlisted temperature: a = 6.473 Å (Wyckoff, Crystal Structures, volume 1, 1963; COD 9008681). The relaxed volume is 9.6% smaller."], "notes_on_the_results": {"notes": ["Relaxed NaI: space group Fm-3m, 2 atoms in the primitive cell, 30.67 Å³ per atom, 4.06 g/cm³", "Neighbours: Na has 6 I at 3.13 Å [NaI₆ octahedron]. I has 6 Na at 3.13 Å.", "Formation energy: −1.272 eV per atom, from bcc Na (space group Im-3m) and solid I₂ (space group Cmce).", "Magnetism: no moments survive from a start with parallel spins.", "Band gap (LDA): 3.62 eV, direct, at Γ. Spin–orbit coupling, which is left out, may narrow this gap. In our tests on 207 iodides, pooled over methods from PBE and r²SCAN to hybrids and G₀W₀, it took 0.2 eV off the gap in the median, and up to 0.5."]}, "run_times": {"this_calculation": ["LDA single point, 2 runs (2 atoms): 1 s (9×9×9 k-mesh) and 3 s (5×5×5 k-mesh, spin-polarised) on 4 vCPUs (Intel Xeon).", "LDA relaxation (2 atoms, 5×5×5 k-mesh, 4 steps): 2 s on 4 vCPUs (Intel Xeon).", "LDA single point with band energies, 2 runs (2 atoms, 5×5×5 k-mesh): 1 s (bands at 45 k-points) and 1 s (bands at 2 k-points) on 4 vCPUs (Intel Xeon).", "Together these used 32 vCPU-seconds."]}}